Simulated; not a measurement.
{"formula": "AgTiWO6", "space_group": "C2/c", "property": "refractive index and optical absorption", "method": {"name": "r²SCAN by independent particles, moved to HSE06's gap, without excitons, local fields, phonons or spin–orbit coupling", "program": "dft", "known_error": "We have no test on magnets, and in our tests on 54 other crystals with direct gaps over 1.2 eV, it missed the refractive index measured below the gap by 3% on average."}, "notes": ["The onsets share the error of HSE06's gap. We have no test on such magnets, and in our tests on 44 magnetic insulators of 3d metals HSE06 missed the measured gap by 0.7 eV on average.", "The remaining notes are on the crystal's structure and ground state.", "r²SCAN can choose the wrong magnetic order, or give one to a crystal that really has none."], "caution": "Some of these results are doubtful; see the notes after them.", "values": {"refractive_index_at_long_wavelengths": 2.74, "electronic_permittivity": 7.57, "refractive_index_at_589_nm": 3.95, "refractive_index_at_589_nm_by_polarisation": {"at 46° from c": 5.64, "along b": 2.94, "at 44° from a": 3.26}, "birefringence_at_long_wavelengths": 0.44, "birefringence_at_589_nm": 2.703, "abbe_number": null, "onset_of_direct_absorption_at_1_per_μm_eV": 1.81, "onset_above_band_gap_eV": 0.06, "onset_of_direct_absorption_at_10_per_μm_eV": 1.99, "direct_absorption_at_589_nm_per_μm": 57, "efficiency_of_an_ideal_solar_cell_0.5_μm_thick_by_direct_absorption_percent": 25.5}, "structure": {"cell": {"a": 5.068, "b": 9.026, "c": 9.503, "beta": 92.33}, "sites": [["Ag", "4a", 0, 0, 0], ["Ti", "4e", 0, 0.3596, 0.25], ["W", "4e", 0, 0.692, 0.25], ["O", "8f", 0.148, 0.4688, 0.8581], ["O", "8f", 0.1847, 0.1581, 0.8645], ["O", "8f", 0.1995, 0.2189, 0.358]], "relaxed_in": "r²SCAN", "starting_structure": "a calculated one from the Alexandria database"}, "ground_state": {"method": "r²SCAN", "program": "dft", "energy_above_hull_meV_per_atom": 69, "magnetic_order": "antiferromagnetic", "kind_of_order_is_decided_in_this_method": false}, "notes_on_the_results": {"notes": ["Every transition is moved up by 1.28 eV, which makes the least direct gap 1.81 eV, as in HSE06. The band gap in HSE06 is 1.76 eV, and without phonons nothing is absorbed between the two.", "The transition across r²SCAN's least direct gap is weak: its Kane energy 2|p|²/m is 0.02 eV, as a mean over polarisations. No transition at that point up to 3.0 eV higher has a mean Kane energy of 1 eV.", "Some polarisation reaches 1 per μm at 1.81 eV, and at 1.90 eV all of them do, a spread of 0.09 eV. The first polarisation lies along b and the last at 8° from c, 90° apart.", "Up to 9 eV, the mean ε₂, smoothed by 0.1 eV, has peaks of 15 at 2.1 eV, 4.3 at 2.6 eV, 3.5 at 3.7 eV and 7.5 at 6.1 eV.", "Light of 589 nm lies above the direct gap, so the index there is the real part of a complex one, which we haven't tested and which can change fast with the wavelength. The mean index doesn't rise from 656 nm to 486, where it is 3.82 and 2.36, so it has no Abbe number.", "The mean indices, the absorption, its onsets and the efficiency are from n and k averaged over the three principal polarisations, whose permittivities are the eigenvalues of the complex tensor. The electronic permittivity is the mean of those eigenvalues in the static limit, and so needn't be the mean index squared. At 589 nm the three polarisations have indices of 2.94, 3.26 and 5.65, and coefficients 4πk/λ of 21, 27 and 123 per μm. The onsets that are given for single polarisations are for linear ones, which needn't be these. Where the polarisations differ much, a real film or powder can be far from their mean, depending on its grains' size and orientation. Strong transitions at lower photon energies push at least one polarisation's ε₁ near or below zero there. Local fields and those transitions' lifetimes would move and weaken that resonance, so the values at this wavelength are only rough.", "Sunlight (AM1.5G) offers 20.9 mA/cm² above the band gap of 1.76 eV, of which a film 500 nm thick on a mirror, with no reflection at its front, absorbs 19.1 by direct transitions. With only the radiative loss of a perfect absorber with that gap, a film's efficiency would be 25.5%. That is as uncertain as the absorption near the edge.", "The shift exceeds the gap that it corrects, so the strength of the absorption near the edge is uncertain. Where that absorption is strong, the index is uncertain too, even at long wavelengths. In a magnet one shift for all transitions is crude, and those within an ion's own shell, which colour many such crystals, are missing. If p, d or f levels of W form a band edge, spin–orbit coupling mixes them, which can brighten a weak or forbidden transition, though not one that parity forbids, and can shrink the spread between polarisations.", "The remaining notes are on the crystal's structure and ground state.", "The crystal's relaxation began in space group P-31c with 18 atoms in the primitive cell, and didn't keep that symmetry.", "The magnetic order is undecided, since the states that were compared may fill their orbitals differently.", "Against the structure on which the magnetic orders were first compared, the lowest one's relaxation strains the crystal by up to 2.4% and shifts atoms by up to 0.33 Å.", "Without a U, the gap in r²SCAN of a compound with moments on an open d shell can be several times too narrow."]}, "run_times": {"this_property": ["HSE06 single point with band energies (36 atoms, 16 k-points, bands at 8 k-points, spin-polarised): 2.2 min on 16 vCPUs (AMD EPYC).", "r²SCAN single point with independent-particle optics (36 atoms, 384 k-points, 300 bands, k·p interpolation between the k-points, spin-polarised): 8.1 min on 16 vCPUs (AMD EPYC).", "r²SCAN single point with independent-particle optics (36 atoms, 384 k-points, 1 k-point for the optics, 85 empty bands, spin-polarised): 2.4 min on 16 vCPUs (AMD EPYC).", "Together these used 3.4 vCPU-hours."]}}